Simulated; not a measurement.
{"formula": "SrS", "space_group": "Pm-3m", "property": "spin–orbit splittings at the band edges", "method": {"name": "r²SCAN with spin–orbit coupling", "program": "dft", "known_error": "In our tests on 11 semiconductors with no atom heavier than tellurium, r²SCAN's split-off energies were typically 5% under the measured ones (in Carrier and Wei, arXiv:cond-mat/0403409), while its gaps are usually too narrow, and its spin splittings have had only one test against measurement (Sakano et al., arXiv:1205.3005)."}, "notes": ["The bands, and so the gap, were made self-consistent with spin–orbit coupling, with no atom moved.", "The crystal has an inversion, which with time reversal keeps every level twofold, so no band's spins are split.", "The remaining notes are on the crystal's structure and ground state.", "A real form can lie above another if it is made at high pressure or temperature. DFT can also misrank two forms, as r²SCAN puts rutile above anatase, and hcp Co above bcc.", "The gap in r²SCAN is typically 20 to 30% too narrow, by our tests."], "structure": {"cell": {"a": 3.652}, "sites": [["Sr", "1a", 0, 0, 0], ["S", "1b", 0.5, 0.5, 0.5]], "relaxed_in": "r²SCAN", "starting_structure": "a calculated one from the Materials Project"}, "values": {"r²SCAN_gap_without_the_coupling_eV": 2.21, "r²SCAN_gap_with_the_coupling_eV": 2.21, "valence_top_at": "M", "conduction_bottom_at": "Γ", "valence_spin_splitting_meV": 0, "valence_spin_splitting_coefficient_α_eV_Å": 0, "conduction_spin_splitting_meV": 0, "conduction_spin_splitting_coefficient_α_eV_Å": 0}, "measured": ["Measured on SrS (face-centred cubic, Fm-3m): band gap 4.3 eV.", "Measured on SrS (Fm-3m): band gap 4.1 eV."], "ground_state": {"method": "r²SCAN", "program": "dft", "energy_above_hull_meV_per_atom": 302, "magnetic_order": "none"}, "notes_on_the_results": {"notes": ["Without the coupling, neither edge is a threefold level that lies clear of the other bands, so no split-off energy is given.", "The remaining notes are on the crystal's structure and ground state.", "The crystal lies 302 meV per atom above another structure of this formula, a measured one (COD 7101265) in space group Fm-3m."]}, "run_times": {"this_property": ["r²SCAN+SOC single point with band energies (2 atoms, 256 k-points, with a search for the band edges): 11 s on 4 vCPUs (AMD EPYC)."]}}